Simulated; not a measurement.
{"formula": "TaNi2Te2Se", "space_group": "P2_1/m", "property": "band gap", "method": {"name": "HSE06, without phonons or spin–orbit coupling, but for the values that name the coupling", "program": "dft", "known_error": "In our tests HSE06 closed several narrow gaps, of up to 0.3 eV, and an optical one of 0.75 eV. A zero can also be false where the real crystal has a lower symmetry."}, "notes": ["The calculation keeps the crystal's symmetry, so it could miss a gap that needs orbitals or charges to order, or atoms to pair."], "values": {"band_gap_eV": 0.0, "band_gap_with_spin_orbit_eV": 0.0}, "structure": {"cell": {"a": 7.51, "b": 3.652, "c": 10.306, "beta": 109.91}, "sites": [["Ni", "2e", 0.0401, 0.25, 0.4349], ["Ni", "2e", 0.5907, 0.25, 0.0924], ["Ta", "2e", 0.2164, 0.25, 0.7019], ["Te", "2e", 0.5943, 0.25, 0.8448], ["Te", "2e", 0.7159, 0.25, 0.4968], ["Se", "2e", 0.9269, 0.25, 0.186]], "relaxed_in": "r²SCAN+rVV10", "starting_structure": "a calculated one from the Open Quantum Materials Database"}, "ground_state": {"method": "r²SCAN+rVV10", "program": "dft", "energy_above_hull_meV_per_atom": 6, "band_gap_eV": 0.0, "band_gap_with_spin_orbit_eV": 0.0, "magnetic_order": "none"}, "notes_on_the_results": {"notes": ["When HSE06 is made self-consistent with spin–orbit coupling, there is still no gap."]}, "run_times": {"this_property": ["HSE06 single point with band energies (12 atoms, 70 k-points, bands at 10 k-points): 54 s on 16 vCPUs (AMD EPYC).", "HSE06 single point (12 atoms, 70 k-points): 40 s on 16 vCPUs (AMD EPYC).", "r²SCAN+SOC single point with band energies (12 atoms, 120 k-points, with a search for the band edges over many further k-points): 42 s on 16 vCPUs (AMD EPYC).", "HSE06+SOC single point with band energies (12 atoms, 70 k-points, bands at 4 k-points): 4.3 min on 32 vCPUs (AMD EPYC).", "r²SCAN single point (12 atoms, 48 k-points): 15 s on 4 vCPUs (AMD EPYC).", "r²SCAN single point (12 atoms, 336 k-points): 17 s on 16 vCPUs (AMD EPYC).", "r²SCAN single point with band energies (12 atoms, 168 k-points, bands at 268 k-points): 19 s on 16 vCPUs (AMD EPYC).", "Together these used 3.1 vCPU-hours."]}}